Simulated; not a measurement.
{"film": "amorphous In–Ga–Zn oxide (In:Ga:Zn = 3:2:1)", "defect": "one added H", "method": "Plane-wave PAW DFT in VASP 6.6.1, with the potentials In_d, Ga_d_GW, Zn, O and H, at 450 eV, in a periodic amorphous cell of about 72 metal atoms, made self-consistent at the one k-point (¼, ¼, ¼). Each run begins with a rough one in PBEsol, which in a charged cell gives a BRMIX warning, as it starts from neutral atoms. Every run is a single point at a structure that r²SCAN relaxed in our DFT code, in a cell that a learned potential had quenched. A defect's structure is a minimum from a search about one site. It needn't be the lowest there, nor its charge the stable one. The cell has one defect for about 100 O, and a uniform background cancels any charge. Its O are matched to the perfect film's by the least movement, which also names any vacant site, and a distance from the defect is from the nearest of that site and its H. r²SCAN and LAK are meta-GGAs, and HSE06 is a screened hybrid. A shift is a core electron's binding energy, as XPS sees it, less its element's mean in the perfect cell. An initial-state shift has no hole, and is that of the depth of r²SCAN's 1s level, for the metals too. A shift with the hole comes from the cost in total energy of taking an electron from one atom's O 1s, In 3d, Ga 2p or Zn 2p shell and out of the cell, while the valence electrons relax, without spin, and the atoms and the other core electrons are held. That cost less the 1s level's depth is set against its mean over eight O, or two atoms of that metal, drawn at random from the perfect cell, and the difference is added to the initial-state shift. A defect's cell is aligned with the perfect one on the levels of the half of the atoms that lie furthest from the defect. The atoms described are any hydroxyl's O, the nearest metal to any H on metal and, where electrons are trapped, the nearby metal or pair of metals whose spheres gain most s electrons in r²SCAN. Beside an H, those must also match the metals that hold the electrons in our DFT code. If that leaves no O or no metal, the most changed one is added, which is that within 4 Å whose 1s level the defect moves most, up or down. In, Ga and Zn count as bonded to O within 2.65, 2.35 and 2.5 Å, and to H within 2.45, 2.2 and 2.25, and H to O within 1.3.", "film's_making": "The film is modelled by 8 cubic, periodic and stoichiometric cells of 174 atoms, with no surface and no hydrogen of their own. A learned potential cooled each from a melt, at 10 K/ps from 1,900 to 700 K, at no pressure. r²SCAN relaxed the cells to zero pressure, though a cube keeps a shear stress of about 1 GPa, and aged them: it put a vacancy (neutral, and +2) or a proton at each O, or a hydride beside each metal atom, relaxed, undid that and relaxed again, and kept any form that was over 0.04 eV lower with no O–O or metal–metal bond. A wider search can still find lower ones. A sputtered or ALD film isn't made so, and its structure may differ.", "known_errors": "An initial-state shift can have the wrong sign beside a defect: in our first 450 or so defects, r²SCAN's hole added 0.4 to 1.0 eV at a hydroxyl, and took 0.3 to 1.0 eV from a metal with trapped electrons, 0.2 ± 0.1 from a hydride's metal and 0.1 ± 0.2 from an O beside a vacancy. Beside a charged defect that was alone, with no free carriers, the shifts would be roughly 0.2 eV higher for each positive charge and lower for each negative one, which can be 100% of them, and that isn't added. The few drawn atoms leave the zero of the shifts with a hole unsure by about 0.04 eV, or 8% of a shift of 0.5 eV. In five defects' cells, a cutoff of 600 eV or four k-points moved r²SCAN's shifts by at most 0.01 eV, or 2% of their mean size. Between gases, such shifts were within about 5% of those of PySCF with all electrons, though each metal had only two or three gases. No larger cell was tried, and no second code has repeated a film.", "lab_check": "Against hydroxyls' measured O 1s shifts in eight crystalline hydroxides and oxyhydroxides, r²SCAN's were 14% (0.16 eV) off on average, mostly too small, which passes our bar of 25%. LAK's and HSE06's were 12% off. In amorphous InGaZnO₄, ZnGa₂O₄ and ZnAl₂O₄, seven separations of O 1s from a metal's line, less the same in that metal's own oxide, were 92% (0.23 eV) off in r²SCAN, which misses that bar, though the sources themselves scatter by 0.1 to 0.3 eV. The shifts of metal–metal bonds in GaSe and InSe had the right sign and were 33% too small, but are too few for a test. No shift at a vacancy or a hydride was checked.", "series": "XPS shifts: added H atoms in amorphous In–Ga–Zn oxide (In:Ga:Zn = 3:2:1)", "cell": {"name": "cell 2, site 109", "atoms_with_no_defect": "In36 Ga24 Zn12 O102", "side_Å": 13.08, "film's_density_g/cm³": 6.15}, "charge": "−1", "hydrogen_is": "a hydroxyl", "atoms_within_4_Å_of_the_defect_or_described_below,_by_their_numbers_in_this_cell,_xyz_in_Å": "H 174: 0.00 0.00 0.00; O 127: 0.31 0.28 0.91; O 136: -0.94 -0.22 -1.43; Ga 37: -1.33 1.68 1.04; Zn 68: 2.47 -0.90 -0.31; O 109: -2.21 -0.03 1.55; O 78: 2.40 0.99 -0.88; In 26: -0.53 -1.15 2.44; O 156: 1.27 -2.22 -1.09; Ga 41: 0.08 -1.48 -2.35; In 14: 1.85 2.11 0.77; In 21: -2.84 -0.93 -0.33; O 110: -0.02 3.00 0.46; O 153: -2.40 1.88 -0.59; In 35: -0.81 -3.17 -0.18; Ga 50: -1.99 1.26 -2.37; In 18: 1.34 1.66 -2.80; O 128: 2.93 -1.31 1.50; O 133: 0.23 -3.07 1.76; O 126: -0.71 1.84 2.96; O 142: 1.04 -0.34 -3.42; O 138: -0.68 2.56 -2.79; O 147: 2.31 1.61 2.77", "about_this_form": ["A wider search in r²SCAN has since found a lower form at this site and charge.", "In r²SCAN this form's highest filled level lies over the conduction edge or within 0.3 eV of it, so in a larger cell the band may take its electrons.", "Its H is bonded as at charge +1, and metals nearby trap the two further electrons. Except in Ga-rich films with no In, such forms nearly always lie over their site's form at +1 in HSE06, even with the Fermi level at the conduction edge."], "atoms": [{"line": "O 1s of atom 127", "is": "a hydroxyl's O", "neighbours_(and_how_many_O_each_metal_has)": "Ga at 2.15 Å (6 O), In at 2.26 Å (5 O), In at 2.40 Å (5 O); H at 0.998 Å", "from_the_defect_Å": 1.0, "in_the_perfect_film": "Ga at 2.00 Å (6 O), Zn at 2.02 Å (4 O), In at 2.19 Å (5 O), In at 2.35 Å (5 O)", "moved_from_there_Å": 0.22, "initial-state_shift_in_r²SCAN_eV": 0.58, "of_which_the_change_from_the_perfect_film_eV": 0.96, "shift_with_the_hole_eV": {"r²SCAN": 0.97, "LAK": 1.1, "HSE06": 0.97}}, {"line": "In 3d of atom 35", "is": "a metal with a share of the trapped electrons", "neighbours": "O at 2.13, 2.21 and 2.46 Å; nearest metal Ga at 2.89 Å", "from_the_defect_Å": 3.28, "in_the_perfect_film": "O at 2.06, 2.09, 2.15, 2.18 and 2.34 Å; nearest metal Zn at 3.01 Å", "moved_from_there_Å": 0.65, "s_electrons_gained_in_r²SCAN": 0.26, "initial-state_shift_in_r²SCAN_eV": 0.45, "of_which_the_change_from_the_perfect_film_eV": 0.17, "shift_with_the_hole_eV": {"r²SCAN": -0.36, "LAK": -0.35, "HSE06": -0.46}}], "other_atoms_within_4_Å": {"columns": "the atom (and its neighbours), its distance from the defect in Å, its initial-state shift in r²SCAN, and the change in that from the perfect film, in eV", "rows": ["O 136 (InGa2, was In2Ga) 1.73 -0.28 0.06", "Ga 37 (6 O) 2.38 -0.03 0.24", "Zn 68 (4 O) 2.65 0.06 0.36", "O 109 (In3Ga) 2.70 0.12 0.27", "O 78 (In3Zn) 2.74 0.36 0.17", "In 26 (5 O) 2.75 0.43 0.24", "O 156 (InGa2Zn, was Ga2Zn) 2.78 0.17 0.60", "Ga 41 (4 O) 2.78 -0.23 0.28", "In 14 (5 O) 2.91 0.43 0.13", "In 21 (5 O, was 6 O) 3.00 0.19 0.80", "O 110 (In3Ga) 3.03 0.28 0.09", "O 153 (InGa2) 3.11 -0.77 -0.17", "Ga 50 (6 O, was 5 O) 3.34 -0.36 -0.18", "In 18 (6 O) 3.52 0.10 0.02", "O 128 (In2Zn) 3.55 0.14 0.11", "O 133 (In3Zn) 3.55 0.34 -0.11", "O 126 (Ga2Zn) 3.55 -0.24 0.13", "O 142 (In3Ga) 3.59 0.32 0.01", "O 138 (In2GaZn) 3.84 -0.03 -0.10", "O 147 (In3Ga) 3.95 0.81 0.14"]}, "initial-state_shifts_in_r²SCAN_of_the_cell's_101_O_other_than_a_hydroxyl's": {"mean_change_from_the_perfect_film_of_the_12_within_4_Å_eV": 0.1, "greatest_eV": {"here": 0.83, "at_the_same_sites_in_the_perfect_film": 0.97}, "number_over_+0.8_eV": {"here": 2, "at_the_same_sites_in_the_perfect_film": 3}}, "rough_addition_to_the_shifts_beside_the_defect_if_it_were_alone,_with_no_background_or_free_carriers,_as_a_point_charge_in_the_film's_calculated_static_permittivity_eV": -0.18, "mean_seconds_for_one_hole_on_16_vCPUs,_with_the_last_two_starting_from_r²SCAN's_orbitals": {"the start in PBEsol": 307, "r²SCAN": 488, "LAK": 580, "HSE06": 3258}, "run_times": ["r²SCAN ground state, with core levels and field gradients, in VASP, 2 runs (174 to 175 atoms): 671 to 778 s each on 16 vCPUs (AMD EPYC, Intel Xeon).", "single points with a core hole in r²SCAN, then LAK, then HSE06, in VASP, 2 runs (175 atoms): 4,428 to 4,841 s each on 16 vCPUs (AMD EPYC).", "LAK ground state, with core levels and field gradients, in VASP (175 atoms): 805 s on 16 vCPUs (Intel Xeon).", "HSE06 ground state, with core levels and field gradients, in VASP (175 atoms): 3,629 s on 16 vCPUs (AMD EPYC)."]}